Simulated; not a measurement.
{"formula": "KLi3O2", "space_group": "P2_1/c", "property": "relaxed structure and formation energy", "method": {"name": "r²SCAN", "program": "dft", "known_error": "On oxides and halides in our tests, it missed measured formation enthalpies by 0.07 eV per atom and volumes by 1% on average. Its competing phases and elements may have used any of our builds. Put on one zero, their energies agreed within 0.13 meV per atom in nine of ten, but about one magnetic run in fifty ended in another state."}, "notes": ["The hull is built from a list of measured and predicted phases of these elements, in the same method. Most of those were relaxed by a learned potential and then loosely by DFT, which in a few left the potential's cell as it was.", "A label such as Li1 counts that element's sites, in the structure's order.", "The formation energy is relative to bcc K, bcc Li and O₂ molecules.", "Our list of phases has no other structure of this formula, so none was compared.", "The gap in r²SCAN is typically 20 to 30% too narrow, by our tests."], "values": {"formation_energy_eV_per_atom": -1.734, "energy_above_hull_meV_per_atom": 44, "cohesive_energy_eV_per_atom": 3.61, "band_gap_eV": 3.92, "gap_is_direct": true, "least_direct_gap_eV": 3.92, "density_g_per_cm3": 2.23, "volume_Å3_per_atom": 11.43, "magnetic_order": "none", "dimensions_of_bonding": 3, "is_polar": false, "nearest_neighbours_Å": {"Li–O": 1.83, "K–Li": 2.63}, "neighbours": {"K": "4 Li at 2.63 to 2.96 Å, 3 O (1 at 2.63, 1 at 2.65 and 1 at 2.66 Å) and 6 K at 3.41 to 3.56 Å [3 more O at 3.26 to 3.33 Å]", "Li1": "3 O (1 at 1.83, 1 at 1.85 and 1 at 1.88 Å), 3 Li (1 at 2.18, 1 at 2.24 and 1 at 2.31 Å) and 1 K at 2.63 Å [LiO₃ trigonal plane]", "Li2": "4 O (1 at 1.96, 2 at 1.97 and 1 at 2.18 Å), 6 Li at 2.18 to 2.66 Å and 1 K at 2.78 Å [LiO₄ tetrahedron, uneven bonds, angles 100 to 130°]", "Li3": "4 O at 1.95 to 2.24 Å, 6 Li at 2.31 to 2.77 Å and 2 K at 2.91 and 2.96 Å [LiO₄ tetrahedron, uneven bonds, angles 96 to 120°]", "O1": "6 Li at 1.85 to 2.24 Å and 1 K at 2.65 Å", "O2": "5 Li at 1.83 to 2.04 Å and 2 K at 2.63 and 2.66 Å"}, "lowest_mixture_of_other_formulas": [{"formula": "Li2O", "space_group": "Fm-3m", "share_of_atoms": 0.75, "formation_energy_eV_per_atom": -1.982, "structure_is_from": "the Materials Project"}, {"formula": "K2O", "space_group": "Fm-3m", "share_of_atoms": 0.25, "formation_energy_eV_per_atom": -1.167, "structure_is_from": "the Materials Project"}], "energy_above_that_mixture_meV_per_atom": 44}, "structure": {"cell": {"a": 6.954, "b": 6.803, "c": 5.797, "beta": 89.73}, "sites": [["K", "4e", 0.0758, 0.1176, 0.2506], ["Li", "4e", 0.3022, 0.6271, 0.2506], ["Li", "4e", 0.4004, 0.5913, 0.6158], ["Li", "4e", 0.4018, 0.1532, 0.5599], ["O", "4e", 0.3122, 0.6442, 0.9328], ["O", "4e", 0.318, 0.1121, 0.895]], "relaxed_in": "r²SCAN", "before_relaxation": {"source": "a calculated one from the Open Quantum Materials Database", "space_group": "P2_1/c", "cell": {"a": 6.866, "b": 6.786, "c": 5.845, "beta": 97.89}, "sites": [["K", "4e", 0.0659, 0.1287, 0.2076], ["Li", "4e", 0.3001, 0.6266, 0.2134], ["Li", "4e", 0.3972, 0.5893, 0.5982], ["Li", "4e", 0.4001, 0.1539, 0.5461], ["O", "4e", 0.309, 0.6431, 0.8997], ["O", "4e", 0.3115, 0.1106, 0.8687]]}}, "notes_on_the_results": {"notes": ["DFT reaches this structure both by itself and after a learned potential has taken the relaxation's first steps. No distortion of lower symmetry was looked for, except any that an order of spins or orbitals brings, so the crystal may be unstable against one.", "Through its 3 O, Li1 shares edges with 3 Li, and corners with 8 Li (Li–O–Li 89 to 166°). Through its 4 O, Li2 shares edges with 5 Li, and corners with 8 Li (Li–O–Li 89 to 158°). Through its 4 O, Li3 shares edges with 4 Li, and corners with 10 Li (Li–O–Li 91 to 166°). That count leaves out K.", "No moments survive from a start with parallel spins.", "The band gap is direct, at Γ."]}, "run_times": {"relaxation_and_ground_state": ["The learned potential PET-MAD, first guess at the structure, which DFT may not use (24 atoms): 13 s on 4 vCPUs (AMD EPYC).", "r²SCAN single point, 2 runs (24 atoms, 36 k-points, spin-polarised): 16 s each on 4 vCPUs (Intel Xeon).", "r²SCAN single point (24 atoms, 144 k-points): 8 s on 16 vCPUs (Intel Xeon).", "r²SCAN relaxation, 3 runs (24 atoms): from 5 s (24 k-points, 7 steps) to 11 s (36 k-points, 6 steps) on 16 vCPUs, summing to 22 s.", "r²SCAN single point with band energies (24 atoms, 36 k-points, bands at 98 k-points): 12 s on 16 vCPUs (Intel Xeon).", "r²SCAN single point with band energies (24 atoms, 36 k-points, bands at 5 k-points): 11 s on 4 vCPUs (Intel Xeon).", "Together these used 15 vCPU-minutes."]}}